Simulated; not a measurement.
{"formula": "Ba3AuSi2", "space_group": "P2_1/c", "property": "magnetic ground state among collinear orders", "method": {"name": "r²SCAN", "program": "dft", "known_error": "On metals with no moment on V to Ni or in an f shell in our tests, it told rightly whether a magnet has a net moment or is an antiferromagnet in 4 of 7, gave moments to 7 of 18 that have no magnetic order, and made weak magnets' moments several times too large. Its competing phases and elements may have used any of our builds. Put on one zero, their energies agreed within 0.13 meV per atom in nine of ten, but about one magnetic run in fifty ended in another state."}, "notes": ["The moments are spins alone, and a site's is that within a sphere whose radius is about 0.4 of its atom's shortest bond.", "A label such as Ba1 counts that element's sites, in the structure's order.", "The values with spin–orbit coupling rest on a further run, with no atom moved and the spins started along c. All the others leave it out.", "The polarisation is averaged over about 0.1 eV."], "caution": "Some of these results are doubtful; see the notes after them.", "values": {"magnetic_order": "ferromagnetic", "kind_of_order_is_decided_in_this_method": false, "net_moment_μB_per_formula_unit": 0.69, "magnetisation_T": 0.04, "site_moments_μB": {"Ba1": 0.05, "Ba2": 0.04, "Ba3": 0.07}, "spin_polarisation_at_fermi_level_percent": 13, "with_spin_orbit": {"net_spin_moment_μB_per_formula_unit": 0.6}, "without_it_on_the_same_k_points": {"net_spin_moment_μB_per_formula_unit": 0.64}, "list_of_orders": [{"order": "parallel spins", "energy_meV_per_magnetic_atom": 0}, {"order": "no moments", "energy_meV_per_magnetic_atom": 6.7}]}, "structure": {"cell": {"a": 6.614, "b": 11.223, "c": 11.22, "beta": 107.28}, "sites": [["Ba", "4e", 0.1776, 0.2283, 0.347], ["Ba", "4e", 0.209, 0.6163, 0.9678], ["Ba", "4e", 0.2852, 0.5161, 0.6002], ["Au", "4e", 0.3876, 0.7104, 0.2772], ["Si", "4e", 0.1971, 0.5139, 0.2676], ["Si", "4e", 0.358, 0.1226, 0.6445]], "relaxed_in": "r²SCAN", "starting_structure": "a calculated one from the Alexandria database"}, "ground_state": {"method": "r²SCAN", "program": "dft", "energy_above_hull_meV_per_atom": 83}, "notes_on_the_results": {"notes": ["By their coarse meshes of k-points, the list's energies can be several meV off.", "The magnetic order is undecided, since the lowest states are too close to rank with confidence. One of them has no moments, and the values are for another. DFT often gives a metal weak moments that the real one lacks, so this one's may not be real.", "No state is clearly lower than this one, of those found from ten collinear starts. The list's distances and energies, per Ba, are from rougher runs with fewer k-points, on the structure relaxed from parallel spins. With the two compared states relaxed and with the full k-points, the best other state lies 1.9 meV per Ba higher. Most of the moment lies outside the spheres of the atoms that count as magnetic, so these energies aren't couplings between those atoms' spins. One rougher run, whose opposed spins are slight within the atomic spheres, ended 1.3 meV per Ba below parallel spins, and isn't counted among the other states.", "It isn't a half-metal: the minority spin has a gap of 0.08 eV, but the Fermi level lies 0.19 eV above it."]}}